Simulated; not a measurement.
{"formula": "Rh2As", "space_group": "Fm-3m", "property": "vacancy", "of": {"defect": "Rh vacancy", "charge": 0}, "method": {"name": "r²SCAN supercell, relaxed in a fixed cell", "program": "dft", "known_error": "In 25 pure metals the vacancy's energy was 0.3 eV from the measured one on average and up to 1.1 eV off; no alloy or metallic compound was checked, and of magnetic compounds only two oxides, whose O vacancies were 0.3 and 0.9 eV too high."}, "notes": ["It is in a supercell of 48 atoms that repeats every 9.9 Å.", "In the compound the chemical potential of Rh is at most its element's, and wherever it is lower, the vacancy costs less by as much."], "caution": "Some of these results are doubtful; see the notes after them.", "structure": {"cell": {"a": 5.692}, "sites": [["Rh", "8c", 0.25, 0.25, 0.25], ["As", "4a", 0, 0, 0]], "relaxed_in": "r²SCAN", "starting_structure": "a calculated one from the Materials Project"}, "values": {"formation_energy_with_its_atom_put_in_its_element_eV": 1.25, "the_same_with_no_atom_moved_eV": 1.31, "element_as": "fcc Rh (space group Fm-3m)", "change_of_net_moment_muB": 0.0}, "ground_state": {"method": "r²SCAN", "program": "dft", "energy_above_hull_meV_per_atom": 0, "magnetic_order": "none"}, "notes_on_the_results": {"notes": ["The energy with no atom moved is rough, since it adds the gain by relaxing as found on the relaxation's coarser k-points.", "Relaxing moves the nearest atoms: 4 As by 0.02 Å inwards; 6 Rh by 0.04 Å inwards.", "The final run's finer k-points raised the vacancy's energy by 0.09 eV, which is included. A learned potential (PET-OMat) gave DFT its first guess, and found no other low minimum by pushing the atoms around this vacancy."]}, "run_times": {"this_property": ["The learned potential PET-OMat, relaxations of a supercell with a vacancy (47 atoms, 1 defect position): 24 s on 16 vCPUs (AMD EPYC).", "r²SCAN relaxation in a fixed cell, 2 runs (3×3×3 k-mesh): 22 s (48 atoms, 3 steps) and 24 s (47 atoms, 4 steps) on 16 vCPUs (AMD EPYC).", "r²SCAN single point, 3 runs (47 atoms): from 19 s (3×3×3 k-mesh, spin-polarised) to 53 s (6×6×6 k-mesh) on 16 vCPUs (AMD EPYC), summing to 93 s.", "r²SCAN single point, 3 runs: from 4 s (3 atoms, 432 k-points) to 52 s (47 atoms, 3×3×3 k-mesh) on 4 vCPUs (AMD EPYC), summing to 63 s.", "Together these used 48 vCPU-minutes.", "Its runs, timed or not, include those on the perfect crystal, but not any shared ones behind its element's energy."]}}